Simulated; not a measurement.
{"film": "NiAl", "face": "NiAl(110)", "precursor": "NiCl2", "co_reactants": ["Al(N(CH3)2)3", "H2"], "about": "A calculated cycle of thermal atomic layer deposition (ALD), in growth on one face of the film itself, so it says nothing of nucleation on another material. Its values are calculated, and use a measurement only where they say so. The precursor and the process may never have been tried, and volatility wasn't calculated. * marks an adsorbed species, (g) a gas and (s) a solid. Formulas show which atoms are joined, and no multiple bonds.", "caveat": "In rev-vdW-DF2's tests of this slab with Cl, CO and an adatom, a finer k-mesh than the energies' moved an energy of adsorption by up to 0.02 eV (1.2%), a wider cell (where the site was the same) by 0.01 eV (1.1%), and more held layers by 0.04 eV (2.9%), where the percentages are of those energies' mean size.", "series": ["Thermal ALD on NiAl(110) with Al(N(CH3)2)3 and then H2, in which the metal's precursor changes", "Thermal ALD on NiAl(110) from NiCl2, in which the co-reactant changes", "Thermal ALD from NiCl2 and Al(N(CH3)2)3 and then H2, in which the film or its face changes"], "conditions": "NiCl2 at 10 Pa for 2 s, then Al(N(CH3)2)3 at 100 Pa for 10 s, then H2 at 100 Pa for 10 s, each followed by 5 s in vacuum. Single NiCl2 units are in equilibrium with larger molecules, which are taken to land as such units with no barrier. Single Al(N(CH3)2)3 units are in equilibrium with larger molecules, which are taken to land as such units with no barrier.", "method": {"slab": "The slab was cut from the crystal at rev-vdW-DF2's lattice (a = 2.881 Å), and is 6.2 Å thick, with its lowest 50% of atoms held and Al and Ni outermost. In rev-vdW-DF2 it had the lowest surface energy of 8 endings of 5 low-index faces that aren't polar, each in its smallest cell, at chemical potentials midway between those of the film's equilibria with its two neighbouring solids.", "dft": "Plane-wave PAW DFT in our DFT code. Each adsorbed fragment and each step was calculated alone on a slab about 11 to 14 Å wide. Learned potentials proposed poses and paths, and rev-vdW-DF2 gave the structures and the adsorbates' harmonic vibrations. r²SCAN+rVV10, optB88-vdW and RPBE are single points on those. optB88-vdW is close kin to rev-vdW-DF2, so their agreement shows little. RPBE has no dispersion, and can leave a molecule unbound on those structures, which acts as a false barrier to its landing, so its kinetics means little for bulky precursors.", "network": "The steps were listed by rule: the loss of each ligand, the scissions of small fragments, chosen transfers of H and of ligands, and the ways to volatile products. A step outside that list may be faster. A metal complex or silane that any of our cycles doses is taken only in the pose in which it lands, even where a step makes it on the face. Some have a form that is lower by 0.2 to about 2 eV, so such a step can be far too slow. A larger ligand breaks down only by the one or two routes that a rough search with the learned potential PET-MAD found easiest, and takes H in one order. That choice matters: for one Ru precursor, adding other cycles' carbon fragments cut the growth 7 to 600 times, and the precursor's own deposition thousands of times. The co-reactant by itself runs on all this cycle's steps, which depend on the precursor's ligands, so its own deposit, and whether growth counts as self-limited, can differ greatly between cycles on one face.", "rates": "Harmonic transition-state theory, on the adsorbates' own modes less a saddle's lowest, with those under 50 cm⁻¹ raised to that, and ideal gases with their full entropy. There's no tunnelling, and equivalent paths count once. Diffusion and a molecule's landing in its adsorbed state are assumed to have no barrier. An atom joins or leaves a solid, with no barrier, as a bare adatom. On a flat face a lone one usually lies well above the solid, so the last ligand may leave more easily at a real step or island. A metal atom can also do so with one of the face's O, as at a kink, and in a further run with one halogen. Either can give etching, which may or may not be real. Where DFT's layers of a compound film's own elements, or of Al or Zn, gather into islands, atoms also pass straight between those and the solids, which can speed etching as well as growth, though a step's values are a lone adatom's. Other atoms first have to leave theirs.", "simulation": "Our own mean-field rate equations, with 15 sites a nm² and nothing fitted to measurements, ran from the clean face for up to 100 cycles. Residues can go on building up for thousands, so even a growth that isn't marked as still changing may later fall, or stop. By-products never return, one with a metal, Si or B but no C or H leaves no faster than its vapour pressure in that functional allows (where it isn't also a reactant, and the calculated solids and 100 Pa of O2 can make it up; RPBE's is often many powers of ten above the others', and can give false etching), and the face keeps its structure. In a cycle, residues stay on top and block the face, and a solid that their chemical potentials favour is only noted. The precursor was also run by itself, on the steps that all its cycles on this face share, and once more with its metal's carbides, nitrides, oxides and phosphides free to grow and one atomic layer of the film within reach. Any carbon of its own can also become graphite, with no barrier, in a third such run, and in no other. In those three its own O, and its N except on a nitride, are crowded as its other fragments are. No other solid has a surface of its own, so the model can miss the growth of an oxide that ends a real window. The cycles ended sooner only where they repeated exactly, or were very slow to integrate. Any others are marked as still changing if their deposit varied by over 5% plus 0.005 atoms a nm² in the last 30, unless they swing. A swing's mean can depend on the time steps. The metal and each calculated compound of the film's two elements can grow, with no barrier to nucleation or to mixing, though a bare metal atom reaches a compound only through its pure solid, and one atomic layer of the earlier film can react in each cycle, or in the whole of a reactant's run by itself. Many windows rest on that depth. Bare foreign adatoms that are under 1e-20 a site name no solid, unless the face also holds islands of them, or bare carbon chains.", "crowding": "A fragment's binding weakens as in DFT's layers of it, or of one with the same two or more atoms other than H, and steeply beyond the densest, which a small cell can make too sharp for a large ligand. Any other, and NH3, is raised by the layer's spreading pressure times its van der Waals footprint, and if it's volatile by at most its binding. Any attraction in DFT's layers is left out, unless single atoms gather into islands. A gas with a calculated vapour pressure counts as volatile above 1e-4 Pa, a sharp switch that can itself start or stop the growth. Only this cycle's own layers lend their curves, so another cycle on this face may crowd the same fragment differently. A molecule that may lie on top of the layer takes almost no room, so one that evaporates slowly can pile up past a layer. A metal complex's saddle is raised as its reactants are, and any other by the mean of its two sides. There are no hydrogen bonds between unlike species, so NH3 and H2O are hindered too much. In 5678 of our rev-vdW-DF2 calculations of a fragment or a saddle in a layer of another, made after this rule was chosen, the mean rise was 0.52 eV, and 0.80 eV by this rule, whose mean error was 0.50 eV (77% of the rises' mean size). 40% of those layers were of O, CO, Cl or F, and 75% on pure metals. A full layer can jam, since a step's products need their whole size in it, which can give a false lack of growth. Growth can be very sensitive to those sizes: making one residue 7% smaller cut one cycle's a hundredfold, and giving fragments that differ only in H their own sizes, in place of one, moved some onsets by over 200 K, in several functionals alike. The model also assumes that H crowds only H, that bare metal atoms crowd only each other, that a co-reactant's own O, N, halogen, Si, B, Al or Zn species crowd only each other (but for O beside a halide or oxide precursor), and that all the rest crowd each other. In DFT's layers those groups do crowd each other. The assumption stands in for a real layer's defects and for reactions on top of it, so the groups' amounts can add up to more than a real face holds. One further run has a single group. Where a layer was calculated in two cells, and its lone fragment binds more strongly in the wider one than in the narrower, that gain is left out, as is any smaller repulsion."}, "checks_against_measurements": ["This model missed our pass mark against published processes (70% of each outcome right, and temperatures within 50 K, better than guessing their median and 75% in order). So did an earlier version, whose cases guided its changes. It ran at its own doses, on flat faces, and is fitted to no case, but wasn't built blind to any. Growth counted, self-limited or not, at any temperature that the paper tried, unless one foreign solid stayed favoured. The figures are rev-vdW-DF2's. Its new cases are too few for a pass. Of 6 processes that grew the metal, it grew it in 3, but all of those are just old cases with one more dose. In 6 that grew an oxide or a nitride, it grew no metal, but nothing else either. For 7 precursors, its temperatures of decomposition were a mean 219 K from the published ones (42% of the absolute temperature; +162 K with its sign), or 120 K (23%; +40 K) if their carbon can become graphite, against 85 K for guessing their median. Many of the published ones are only upper bounds, and one is disputed. On the old cases, which are no test of the changes, it grew the metal in 19 of the 24 that did (RPBE in 4, and rev-vdW-DF2 in 2 if every adsorbate crowds every other), and wrongly in 3 of the 11 that didn't. It was off by 78 K (16%; +58 K) in 18 lowest reported temperatures of growth, against 47 K for guessing, and by 267 K (50%; +255 K) in 8 of decomposition, or 126 K (24%; +37 K) with graphite, against 86 K. Temperatures outside 50 to 650 °C count as those ends, and without graphite 9 of the 15 precursors didn't decompose below 650 °C. Most of the processes that grew the metal burn the ligands of Ru, Rh or Ir, and none confirms the model's growth from a chloride, or of a silicide or an aluminide.", "Against the tabulated enthalpies of 26 whole reactions of 12 precursors (halides, carbonyls and RuO₄), for each molecule of precursor, the mean absolute error was 1.57 eV (47% of the mean size) in rev-vdW-DF2, 1.59 (47%) in r²SCAN+rVV10, 1.94 (57%) in optB88-vdW and 1.76 (52%) in RPBE. Every one was too far uphill in every method, so the methods' spread doesn't show this error. VASP repeated three of them in all but RPBE, and was a further 0.05 to 0.36 eV uphill (2% to 13% of the error). In rev-vdW-DF2, 93 differences between them of over 0.3 eV (5.1 on average) were 15% off, and 95% had the right sign. So rev-vdW-DF2 missed our pass mark (0.5 eV and 15%). For 3 that burn two precursors' ligands, the mean absolute error was 5.53 eV (8.9% of the mean size) in rev-vdW-DF2, 4.46 (7.1%) in r²SCAN+rVV10, 5.67 (9.1%) in optB88-vdW and 4.88 (7.8%) in RPBE. So rev-vdW-DF2 missed our pass mark (the same).", "Against 15 barriers of small molecules on Ru, Rh, Ir and NiAl, derived from measurements (three are those of functionals that match molecular beams, one of them RPBE), the mean absolute error was 0.41 eV (46% of the mean size) in rev-vdW-DF2, 0.50 (55%) in r²SCAN+rVV10, 0.35 (39%) in optB88-vdW and 0.16 (18%) in RPBE. On average rev-vdW-DF2 put the 7 from the gas 0.56 eV (77%) too low, the 5 splittings on the surface 0.29 eV (31%) too low and the 3 recombinations 0.28 eV (22%) too high. In rev-vdW-DF2, 29 differences between them of over 0.2 eV (0.87 on average) were 58% off, and 86% had the right sign. So rev-vdW-DF2 missed our pass mark (0.2 eV and 25%, with differences under 50% off and 85% right in sign). RPBE met it. Trends between faces are barely tested. No measured case had a halogen, a precursor or a large ligand, or was on Mo or a silicide.", "Against 9 binding energies of H, O and small molecules on Ru, Rh and Ir, derived from measurements, the mean absolute error was 0.33 eV (29% of the mean size) in rev-vdW-DF2, 0.49 (43%) in r²SCAN+rVV10, 0.33 (29%) in optB88-vdW and 0.29 (25%) in RPBE. In rev-vdW-DF2, all of them were too strong. RPBE's error is mostly that of NH₃ and two alkanes, which it binds too weakly or not at all. In rev-vdW-DF2, 7 differences between them of over 0.2 eV (0.61 on average) were 25% off, and 100% had the right sign. So rev-vdW-DF2 missed our pass mark (0.2 eV and 25%, with differences under 50% off and 85% right in sign). Trends between faces are barely tested. No measured case had a halogen, a precursor or a large ligand, or was on Mo or a compound."], "this_network": {"fragments": 65, "steps": {"with a saddle": 102, "with no saddle on their lowest proposed path": 2, "with an estimated top": 2, "dropped, since a fragment of theirs falls apart by itself": 1}, "layers": 16}, "how_steps_are_given": "Each functional's list is the reaction energy and the barrier (electronic, in eV), and log10 of the rate constant per second at 200, 300 and 400 °C. All are for the bare face, and count from reactants that lie apart, so crowding changes them. A rate is the constant times each reactant's coverage, and a landing's is for one site at its dose's pressure. The bonds and the prefactor are rev-vdW-DF2's, and the prefactor goes with the electronic barrier at 300 °C. The lists of fastest steps rank only scissions, chosen transfers and desorption, and not additions or most other reverse steps, which may be faster.", "cycle": {"simulation": "rev-vdW-DF2's at 175 °C", "outcome": "self-limited growth, with solid C favoured", "its last cycle's balance for each Ni atom, to two figures, without traces but with side reactions, which an endless supply of gas can make huge": "[Al(N(CH3)2)3]2(g) + 0.4 Al(N(CH3)2)3(g) + 0.44 [NiCl2]2(g) + 0.12 NiCl2(g) → 0.018 Ni2Al3(s) + 0.02 Ni3Al4(s) + 0.9 NiAl(s) + 0.82 Al(N(CH3)2)2Cl(g) + 0.049 AlH(N(CH3)2)2(g) + 0.34 Al(N(CH3)2)Cl2(g) + 0.15 AlCl3(g) + 1.2 HN(CH3)2(g) + 3 CH3NCH2(g) + 0.18 C2H4(g) + 0.21 C2H2(g) + 0.88 HCN(g) + 2.3 H2(g) + 0.061 CH4(g) + 0.072 HCl(g)", "route": "One closed route along that cycle's net flows, for one unit of NiAl. Others run beside it, so its net reaction needn't be the balance. On balance this route takes up no H2.", "net": {"reaction": "3/2 [Al(N(CH3)2)3]2(g) + 1/2 [NiCl2]2(g) → NiAl(s) + 2 Al(N(CH3)2)2Cl(g) + 5/2 HN(CH3)2(g) + 5/2 CH3NCH2(g)", "electronic energy, and free energy at 200, 300 and 400 °C with each gas at 1 bar, in eV": {"rev-vdW-DF2": [2.58, -1.87, -2.73, -3.58], "r²SCAN+rVV10": [3.43, -1.02, -1.88, -2.73], "optB88-vdW": [3.15, -1.3, -2.16, -3.01], "RPBE": [0.18, -4.28, -5.14, -5.99]}, "agreement": "The functionals agree on the sign at 300 °C, where they differ by up to 3.26 eV, or 109% of its mean size.", "by_other_methods": {"about": "Enthalpy at 298 K, partly from measurement. The gases and the solid's free atoms are in each method, in Gaussians, with rev-vdW-DF2's vibrations. The atoms condense by their elements' measured enthalpies of sublimation (CRC Handbook, 2000), and a compound forms from its elements in rev-vdW-DF2. It has no spin–orbit coupling, whose lowering of a heavy atom would put deposition further downhill. No rate or simulation uses it. Against the tabulated enthalpies of 12 reductions of gaseous halides and oxides by H₂, the mean absolute error was 0.46 eV (20% of the mean size) in ωB97M-V, 0.55 (23%) in ωB97M(2) and 0.35 (15%) in CCSD(T). So ωB97M-V missed our pass mark (0.5 eV and 15%). On the 26 reactions by which the slabs' methods were checked, the mean absolute error was 0.72 eV (21% of the mean size) in ωB97M-V, 0.85 (25%) in ωB97M(2) and 0.32 (9.4%) in CCSD(T). On the 3 that burn ligands, the mean absolute error was 1.68 eV (2.7% of the mean size) in ωB97M-V, 1.68 (2.7%) in ωB97M(2) and 0.32 (2.1%) in CCSD(T) (on the 1 that gave a value). No scored case had Rh or Ir. The double hybrid ωB97M(2) can break down on Ni and Co complexes: it gives 4.0 eV for Ni(CO)4 → Ni + 4 CO, over twice CCSD(T)'s 1.9. No scored case had Co.", "enthalpy_at_25_°C_eV": {"ωB97M-V": 3.33, "ωB97M(2)": 3.38}}}, "doses": [{"dose": "NiCl2", "sum": "3/2 NiAl(s) + 1/2 [NiCl2]2(g) → 1/2 Ni5Al3(s) + 2 Cl*", "steps": [{"step": "[NiCl2]2(g) → 2 NiCl2*", "times": "1/2", "rev-vdW-DF2": [-5.11, 0.0, 3.5, 2.4, 1.1], "r²SCAN+rVV10": [0.0], "optB88-vdW": [-5.13, 0.0, 3.4, 2.2, 0.9], "RPBE": [-3.34, 0.0, 0.0, -1.1, -2.0]}, {"step": "NiCl2* → NiCl* + Cl*", "rev-vdW-DF2": [0.14, 0.23, 9.8, 10.2, 10.5], "r²SCAN+rVV10": [0.11, 0.2, 10.1, 10.4, 10.7], "optB88-vdW": [0.15, 0.23, 9.8, 10.2, 10.5], "RPBE": [0.25, 0.37, 8.3, 9.0, 9.5], "bonds_at_the_saddle": "Ni–Cl 2.93 Å", "log10_prefactor": 12.2}, {"step": "NiCl* → Ni* + Cl*", "rev-vdW-DF2": [0.4, 0.44, 8.0, 8.8, 9.4], "r²SCAN+rVV10": [0.41, 0.49, 7.5, 8.4, 9.0], "optB88-vdW": [0.42, 0.44, 8.0, 8.8, 9.4], "RPBE": [0.51, 0.51, 7.4, 8.3, 9.0], "bonds_at_the_saddle": "Ni–Cl 3.06 Å", "log10_prefactor": 12.7}, {"step": "Ni* → Ni(s)", "reaction_energy_eV": {"rev-vdW-DF2": -0.96, "r²SCAN+rVV10": -1.2, "optB88-vdW": -0.92, "RPBE": -0.87}}, {"step": "5/2 NiAl(s) → 1/2 Ni5Al3(s) + Al*", "times": "3/5", "reaction_energy_eV": {"rev-vdW-DF2": 1.19, "r²SCAN+rVV10": 1.42, "optB88-vdW": 1.12, "RPBE": 1.33}}, {"step": "1/3 Ni(s) + Al* → 1/3 NiAl3(s)", "times": "3", "reaction_energy_eV": {"rev-vdW-DF2": -0.74, "r²SCAN+rVV10": -0.82, "optB88-vdW": -0.7, "RPBE": -0.86}}, {"step": "5/12 NiAl3(s) → 1/12 Ni5Al3(s) + Al*", "times": "12/5", "reaction_energy_eV": {"rev-vdW-DF2": 0.5, "r²SCAN+rVV10": 0.59, "optB88-vdW": 0.46, "RPBE": 0.63}}]}, {"dose": "Al(N(CH3)2)3", "sum": "3/2 [Al(N(CH3)2)3]2(g) + 2 Cl* → 2 Al(N(CH3)2)2Cl(g) + Al(N(CH3)2)* + 2 HN(CH3)2(g) + 2 CH3NCH2(g)", "steps": [{"step": "[Al(N(CH3)2)3]2(g) → 2 Al(N(CH3)2)3*", "times": "3/2", "rev-vdW-DF2": [-3.24, 0.0, 4.7, 4.6, 4.3], "r²SCAN+rVV10": [-3.41, 0.0, 4.7, 4.6, 4.5], "optB88-vdW": [-3.35, 0.0, 4.7, 4.6, 4.5], "RPBE": [-0.65, 0.0, -1.6, -4.1, -5.7]}, {"step": "Al(N(CH3)2)3* → Al(N(CH3)2)2* + N(CH3)2*", "times": "3", "rev-vdW-DF2": [0.36, 0.69, 6.1, 7.3, 8.2], "r²SCAN+rVV10": [0.35, 0.75, 5.5, 6.8, 7.8], "optB88-vdW": [0.44, 0.71, 5.8, 7.1, 8.0], "RPBE": [0.41, 0.64, 6.6, 7.7, 8.6], "bonds_at_the_saddle": "Al–N 2.85 Å", "log10_prefactor": 13.4}, {"step": "Al(N(CH3)2)2* → Al(N(CH3)2)* + N(CH3)2*", "rev-vdW-DF2": [0.81, 1.09, 2.5, 4.5, 5.9], "r²SCAN+rVV10": [0.84, 1.1, 2.4, 4.4, 5.8], "optB88-vdW": [0.83, 1.11, 2.3, 4.3, 5.7], "RPBE": [0.53, 0.93, 4.3, 5.9, 7.1], "bonds_at_the_saddle": "Al–N 2.89 Å", "log10_prefactor": 14.1}, {"step": "Al(N(CH3)2)2* + Cl* → Al(N(CH3)2)2Cl*", "times": "2", "rev-vdW-DF2": [-0.74, 0.11, 12.4, 12.5, 12.7], "r²SCAN+rVV10": [-0.65, 0.22, 11.2, 11.6, 11.9], "optB88-vdW": [-0.86, 0.04, 13.0, 13.1, 13.1], "RPBE": [-0.77, 0.0, 13.0, 13.1, 13.1], "bonds_at_the_saddle": "Al–Cl 2.80 Å", "log10_prefactor": 13.5}, {"step": "Al(N(CH3)2)2Cl* → Al(N(CH3)2)2Cl(g)", "times": "2", "rev-vdW-DF2": [2.66, 2.66, -7.7, -3.0, 0.3], "r²SCAN+rVV10": [2.87, 2.87, -9.9, -4.7, -1.2], "optB88-vdW": [2.78, 2.78, -9.0, -4.0, -0.5], "RPBE": [1.04, 1.04, 9.6, 11.4, 12.5], "log10_prefactor": 20.5}, {"step": "N(CH3)2* → CH3NCH2* + H*", "times": "2", "rev-vdW-DF2": [0.19, 0.82, 5.2, 6.5, 7.4], "r²SCAN+rVV10": [0.04, 0.73, 6.2, 7.3, 8.1], "optB88-vdW": [0.27, 0.93, 4.0, 5.5, 6.6], "RPBE": [0.37, 0.99, 3.4, 5.0, 6.2], "bonds_at_the_saddle": "C–H 1.56 Å", "log10_prefactor": 13.7}, {"step": "N(CH3)2* + H* → HN(CH3)2*", "times": "2", "rev-vdW-DF2": [-0.38, 0.67, 6.6, 7.8, 8.7], "r²SCAN+rVV10": [-0.36, 0.75, 5.7, 7.1, 8.0], "optB88-vdW": [-0.38, 0.68, 6.5, 7.7, 8.6], "RPBE": [-0.64, 0.53, 8.1, 9.0, 9.7], "bonds_at_the_saddle": "N–H 1.71 Å", "log10_prefactor": 13.7}, {"step": "HN(CH3)2* → HN(CH3)2(g)", "times": "2", "rev-vdW-DF2": [1.11, 1.11, 6.1, 7.9, 9.2], "r²SCAN+rVV10": [1.22, 1.22, 5.0, 7.0, 8.4], "optB88-vdW": [1.16, 1.16, 5.5, 7.5, 8.8], "RPBE": [0.39, 0.39, 13.0, 13.1, 13.1], "log10_prefactor": 17.7}, {"step": "CH3NCH2* → CH3NCH2(g)", "times": "2", "rev-vdW-DF2": [1.15, 1.15, 6.4, 8.4, 9.7], "r²SCAN+rVV10": [1.3, 1.3, 4.7, 7.0, 8.6], "optB88-vdW": [1.18, 1.18, 6.0, 8.1, 9.5], "RPBE": [0.16, 0.16, 13.0, 13.1, 13.1], "log10_prefactor": 18.4}]}, {"dose": "H2", "sum": "1/2 Ni5Al3(s) + Al(N(CH3)2)* → 5/2 NiAl(s) + 1/2 HN(CH3)2(g) + 1/2 CH3NCH2(g)", "steps": [{"step": "AlH(N(CH3)2)* → AlH* + N(CH3)2*", "rev-vdW-DF2": [0.78, 1.01, 2.1, 3.9, 5.2], "r²SCAN+rVV10": [0.83, 1.01, 2.1, 3.9, 5.2], "optB88-vdW": [0.79, 1.05, 1.6, 3.5, 4.9], "RPBE": [0.83, 1.11, 0.9, 3.0, 4.4], "bonds_at_the_saddle": "Al–N 2.89 Å", "log10_prefactor": 12.7}, {"step": "N(CH3)2* → CH3NCH2* + H*", "times": "1/2", "values": "as above"}, {"step": "CH3NCH2* → CH3NCH2(g)", "times": "1/2", "values": "as above"}, {"step": "AlH* → Al* + H*", "rev-vdW-DF2": [0.31, 0.59, 7.1, 8.2, 8.9], "r²SCAN+rVV10": [0.34, 0.68, 6.2, 7.4, 8.2], "optB88-vdW": [0.37, 0.63, 6.7, 7.8, 8.6], "RPBE": [0.43, 0.7, 5.9, 7.2, 8.1], "bonds_at_the_saddle": "Al–H 2.43 Å", "log10_prefactor": 13.3}, {"step": "Al(N(CH3)2)* + H* → AlH(N(CH3)2)*", "rev-vdW-DF2": [-0.09, 0.23, 10.8, 11.2, 11.5], "r²SCAN+rVV10": [0.06, 0.27, 10.3, 10.8, 11.2], "optB88-vdW": [-0.19, 0.21, 10.9, 11.3, 11.6], "RPBE": [0.27, 0.27, 8.8, 9.4, 9.9], "bonds_at_the_saddle": "Al–H 2.53 Å", "log10_prefactor": 13.2}, {"step": "N(CH3)2* + H* → HN(CH3)2*", "times": "1/2", "values": "as above"}, {"step": "HN(CH3)2* → HN(CH3)2(g)", "times": "1/2", "values": "as above"}, {"step": "3/11 Ni5Al3(s) + Al* → 5/11 Ni3Al4(s)", "times": "11/6", "reaction_energy_eV": {"rev-vdW-DF2": -0.96, "r²SCAN+rVV10": -1.13, "optB88-vdW": -0.93, "RPBE": -1.08}}, {"step": "Ni3Al4(s) → 3 NiAl(s) + Al*", "times": "5/6", "reaction_energy_eV": {"rev-vdW-DF2": 0.67, "r²SCAN+rVV10": 0.77, "optB88-vdW": 0.71, "RPBE": 0.78}}]}]}, "competing_reactions": {"fastest_steps_of_each_reactant_and_ligand": {"NiCl2*": [{"step": "Al(N(CH3)2)2* + NiCl2* → Al(N(CH3)2)2Cl* + NiCl*", "rev-vdW-DF2": [-0.6, 0.0, 13.0, 13.1, 13.1], "r²SCAN+rVV10": [-0.54, 0.0, 13.0, 13.1, 13.1], "optB88-vdW": [-0.71, 0.0, 13.0, 13.1, 13.1], "RPBE": [-0.52, 0.0, 13.0, 13.1, 12.9], "bonds_at_the_saddle": "Ni–Cl 2.54 Å, Al–Cl 2.92 Å", "log10_prefactor": 13.1}, {"step": "NiCl2* + Al* → AlCl* + NiCl*", "rev-vdW-DF2": [-0.94, 0.08, 11.6, 11.8, 11.9], "r²SCAN+rVV10": [-1.09, 0.04, 12.0, 12.1, 12.1], "optB88-vdW": [-0.95, 0.1, 11.5, 11.6, 11.8], "RPBE": [-1.18, 0.12, 11.1, 11.4, 11.5], "bonds_at_the_saddle": "Ni–Cl 2.19 Å, Cl–Al 3.24 Å", "log10_prefactor": 12.5}, {"step": "NiCl2* → NiCl* + Cl*", "values": "as above"}, {"step": "NiCl2* → NiCl2(g)", "rev-vdW-DF2": [3.1, 3.1, -15.6, -10.0, -6.1], "r²SCAN+rVV10": [2.76, 2.76, -12.1, -7.1], "optB88-vdW": [3.09, 3.09, -15.6, -10.0, -6.1], "RPBE": [2.0, 2.0, -4.0, -0.4, 2.1], "log10_prefactor": 17.2}], "Al(N(CH3)2)3*": [{"step": "Al(N(CH3)2)3* → Al(N(CH3)2)2* + N(CH3)2*", "values": "as above"}, {"step": "Al(N(CH3)2)3* + NiCl2* → Al(N(CH3)2)3Cl* + NiCl*", "note": "Its top isn't a converged saddle, but is held where a learned potential's was.", "rev-vdW-DF2": [0.26, 0.96, 0.9, 4.0], "r²SCAN+rVV10": [0.38, 1.08, -0.4, 1.6, 3.1], "optB88-vdW": [0.19, 0.83, 2.3, 3.9, 5.0], "RPBE": [0.57, 1.01, 0.4, 2.3], "log10_prefactor": 11.2}, {"step": "Al(N(CH3)2)3* → Al(N(CH3)2)3(g)", "rev-vdW-DF2": [2.57, 2.57, -7.3, -2.6, 0.6], "r²SCAN+rVV10": [2.76, 2.76, -9.3, -4.3, -0.9], "optB88-vdW": [2.69, 2.69, -8.6, -3.7, -0.4], "RPBE": [0.75, 0.75, 12.1, 13.1, 13.1], "log10_prefactor": 19.9}], "H2*": [{"step": "H2* → H2(g)", "rev-vdW-DF2": [0.04, 0.04, 11.8, 11.7, 11.6], "r²SCAN+rVV10": [0.04, 0.04, 11.8, 11.7, 11.6], "optB88-vdW": [0.05, 0.05, 11.6, 11.6, 11.5], "RPBE": [-0.01, 0.0, 12.3, 12.1, 11.9], "log10_prefactor": 12.0}, {"step": "H2* → 2 H*", "note": "Its top is the highest of several saddles.", "rev-vdW-DF2": [-0.57, 0.21, 8.8, 9.0, 9.2], "r²SCAN+rVV10": [-0.86, 0.01, 10.9, 10.8, 10.7], "optB88-vdW": [-0.44, 0.33, 7.5, 8.0, 8.3], "RPBE": [-0.36, 0.38, 6.9, 7.5, 7.9], "bonds_at_the_saddle": "H–H 1.26 Å", "log10_prefactor": 10.9}, {"step": "H2* + Cl* → HCl* + H*", "note": "Its top is the highest of several saddles.", "rev-vdW-DF2": [0.55, 0.84, 2.3, 3.7, 4.6], "r²SCAN+rVV10": [0.53, 0.85, 2.2, 4.5], "optB88-vdW": [0.62, 0.93, 2.9, 4.0], "RPBE": [0.39, 0.82, 2.6, 3.9, 4.8], "bonds_at_the_saddle": "H–H 1.41 Å, H–Cl 1.43 Å", "log10_prefactor": 11.1}], "N(CH3)2*": [{"step": "N(CH3)2* → CH3NCH2* + H*", "values": "as above"}]}, "the_precursor_alone": {"about": "One dose and purge of the precursor on the clean face at 400 °C, in rev-vdW-DF2's simulation.", "gases_given_off_less_taken_up_per_nm2": {"NiCl2(g)": -9.7, "AlCl3(g)": 3.2, "Cl2(g)": 0.91, "[NiCl2]2(g)": -0.03}, "left_on_each_nm2": {"Cl*": 8.1, "Ni*": 1.6}, "doubt": "For its gases to leave at 400 °C, the model's crowding has to weaken their binding: Cl2's by at least 1.6 eV. On a real face they may stay, or react in another way.", "one_of_its_routes": "NiCl2(g) → Ni(s) + 2 Cl*", "steps": [{"step": "NiCl2(g) → NiCl2*", "rev-vdW-DF2": [-3.1, 0.0, 3.4, 3.8, 3.8], "r²SCAN+rVV10": [-2.76, 0.0, 3.2, 3.8, 3.8], "optB88-vdW": [-3.09, 0.0, 3.5, 3.8, 3.8], "RPBE": [-2.0, 0.0, 3.9, 3.8, 3.8]}, {"step": "NiCl2* → NiCl* + Cl*", "values": "as above"}, {"step": "NiCl* → Ni* + Cl*", "values": "as above"}, {"step": "Ni* → Ni(s)", "values": "as above"}]}, "by_thermodynamics": {"about": "Each reactant's most favourable overall reaction by itself or with the film, whatever its rate, among the calculated solids and this network's gases, by rev-vdW-DF2's free energy at 300 °C.", "NiCl2": {"reaction": "19/6 NiAl(s) + NiCl2(g) → 5/6 Ni5Al3(s) + 2/3 AlCl3(s)", "electronic energy, and free energy at 200, 300 and 400 °C with each gas at 1 bar, in eV": {"rev-vdW-DF2": [-3.9, -2.82, -2.61, -2.4], "r²SCAN+rVV10": [-3.54, -2.46, -2.25, -2.04], "optB88-vdW": [-4.05, -2.97, -2.76, -2.55], "RPBE": [-2.56, -1.48, -1.27, -1.06]}, "agreement": "The functionals agree on the sign at 300 °C, where they differ by up to 1.49 eV, or 67% of its mean size."}, "Al(N(CH3)2)3": {"reaction": "10 NiAl(s) + [Al(N(CH3)2)3]2(g) → 2 Ni5Al3(s) + 6 AlN(s) + 3 C(s) + 9 CH4(g)", "electronic energy, and free energy at 200, 300 and 400 °C with each gas at 1 bar, in eV": {"rev-vdW-DF2": [-14.63, -19.82, -20.74, -21.63], "r²SCAN+rVV10": [-15.45, -20.65, -21.56, -22.46], "optB88-vdW": [-15.64, -20.83, -21.74, -22.64], "RPBE": [-13.9, -19.09, -20.0, -20.9]}, "agreement": "The functionals agree on the sign at 300 °C, where they differ by up to 1.74 eV, or 8% of its mean size."}, "H2": "none"}, "decomposition_in_the_gas": {"method": "Single points in Gaussian bases in our DFT code, on PBE0-D3(BJ) structures, for the single steps that a search with the learned potential OrbMol-v2 found likeliest. Saddles have transition-state theory's rates, and bonds that break without one a ceiling, from rejoining at every collision. The rates are for 10 Pa of the vapour in 100 Pa of N2, and are forward ones alone, so less is lost where the products rejoin. Surfaces, chains and routes of several steps aren't counted, and can be far faster. Against 5 measured rates of silanes' and aluminium alkyls' eliminations at high pressure, the rates were off by a mean factor of 18.1 in ωB97M-V, 19.8 in PBE0-D3(BJ) and 86.0 in r²SCAN-D4. As free-energy barriers, in ωB97M-V, 8 differences between them of over 0.2 eV (0.68 on average) were 29% off, and 100% had the right sign. So ωB97M-V missed our pass mark (tenfold, with differences under 50% off and 85% right in sign). No transition metal's rate was checked, nor the slowing at low pressure. These rates aren't in the simulation.", "NiCl2": {"fastest_at_400_°C": "NiCl2 → NiCl + Cl", "doubts": ["These are the rates of the route through single NiCl2 alone, and neither the vapour's rate nor a ceiling on it: at 300 °C it's mostly oligomers, which may decompose far faster by themselves."], "log10 of the calculated channels' forward rate per second at 200, 300 and 400 °C": {"ωB97M-V": [-29.8, -21.9, -16.8], "PBE0-D3(BJ)": [-31.4, -23.2, -17.9], "r²SCAN-D4": [-35.1, -26.2, -20.6], "ωB97M(2)": [-28.6, -20.9, -16.0], "CCSD(T)": [-32.5, -24.1, -18.7]}, "notes_on_the_results": {"doubts": ["The splitting of Ni2Cl4 isn't counted as decomposition. In ωB97M-V, under 0.1% of the formula units in 10 Pa are single NiCl2 at 100 °C, and 96.7% at 400 °C. The total lacks their reactions with each other, and the oligomers' own channels."]}}, "Al(N(CH3)2)3": {"fastest_at_400_°C": "Al(N(CH3)2)3 → AlH(N(CH3)2)2 + CH3NCH2", "doubts": ["These are the rates of the route through single Al(N(CH3)2)3 alone, and neither the vapour's rate nor a ceiling on it: at 300 °C it's mostly oligomers, which may decompose far faster by themselves.", "Some of these results are doubtful; see the notes after them."], "log10 of the calculated channels' forward rate per second at 200, 300 and 400 °C": {"ωB97M-V": [-10.5, -5.0, -1.2], "PBE0-D3(BJ)": [-9.6, -4.3, -0.5], "r²SCAN-D4": [-8.3, -3.2, 0.4], "ωB97M(2)": [-10.5, -5.0, -1.2], "CCSD(T)": [-10.8, -5.3]}, "notes_on_the_results": {"doubts": ["The splitting of Al2(N(CH3)2)6 isn't counted as decomposition. In ωB97M-V, under 0.1% of the formula units in 10 Pa are single Al(N(CH3)2)3 at 100 °C, and 16.8% at 400 °C. The total lacks their reactions with each other, and the oligomers' own channels."]}}, "H2": {"fastest_at_400_°C": "H2 → 2 H", "log10 of a ceiling on the calculated channels' forward rate per second at 200, 300 and 400 °C": {"ωB97M-V": [-39.8, -31.6, -25.8], "PBE0-D3(BJ)": [-38.0, -30.1, -24.5], "r²SCAN-D4": [-39.4, -31.3, -25.6], "ωB97M(2)": [-39.8, -31.6, -25.8], "CCSD(T)": [-40.2, -31.9, -26.1]}}}}, "simulated_growth": {"about": "Simulated every 25 °C. Growth is the metal's atoms a nm² in the last cycle, and counts from 0.15. It's unlimited, as in chemical vapour deposition, if it's over 30 or if a dose of the precursor by itself still deposits over a quarter as much after 200 to 1,900 s of it, on the shared steps, which lack any traps or routes that this cycle's add. That deposit may then still be changing, by tenfold or more. What one reactant deposits otherwise is named at about that share, and etching is a net loss of the metal. Such rates assume an endless supply of gas. Self-limited growth needn't be saturated, since the cycle may clear the residues that stop a reactant by itself. A window is where growth is self-limited, the metal's share of the deposit is within 9 at.% of the film's, the precursor doesn't go on depositing with its residues, and no foreign solid is named. One is named only if it's favoured at the end of every dose (in unlimited growth, of the precursor's), among the elements and the incomplete set of compounds, nearly all binary, that were calculated. The face also has to hold over one atom a nm² of each of its foreign elements, even if only in whole ligands, so a solid may be favoured within a window too. Of several, the one that gains most for each of its atoms is named, though another may be more stable. Where the cycles swing, and no solid passes that test in all of them, one that passes it in over half of them is named. Wherever growth passed those tests as self-limited, up to five cycles were also run with the precursor's dose 100 times as long, and likewise with that of any co-reactant with Al or Zn. The precursor's part of a deposit is its metal, and that co-reactant's is all the rest. Unless that part was then under 4.5 atoms a nm², or under 7.5 times the usual growth, whole runs followed with the dose 10 and 100 times as long, and one that swings gives its mean. A rise from one length to the next is steep if each usual dose's length adds over 0.15 atoms a nm², and over a quarter of the usual growth. Growth doesn't count as self-limited where that part passes 45 atoms a nm² (80 for the precursor on a metal, with a co-reactant of Si or B, or with one of Al or Zn where the precursor alone deposits under 0.15) with or after a steep rise, even if it then levels off. Where the hundredfold dose gave under 45, but over 13.5 and over 22.5 times the usual growth, a dose 1,000 times as long was run too, which counts only if its own rise is steep. All those runs start from the clean face, which a longer dose can poison sooner, so a rise can be missed. The amounts are given up to 400 °C, and not for the further runs. All four functionals put every checked deposition from a halide, a carbonyl or RuO4 too far uphill, by about half of its enthalpy's mean size, so a lack of growth, or etching, may be false even where they agree.", "doubt": "For this halide the functionals may err downhill. rev-vdW-DF2's enthalpy of NiCl2(g) → Ni(s) + Cl2(g) at 25 °C is 0.29 eV, 63% under CCSD(T)'s 0.78 (which uses the metal's measured sublimation), and optB88-vdW's is near it. So their growth, above all by the precursor alone, may be false or begin too cold. Any metal from the precursor by itself grows at this compound face's rates, though it would soon cover the face, so such growth may be false. In rev-vdW-DF2 NiCl2's dose is over 10,000 times its vapour pressure at 50 to 275 °C, so it would probably just condense there. The model doesn't let it, so any growth there may be false. At 125 and 175 to 200 °C in r²SCAN+rVV10; 100 °C in optB88-vdW the cycles don't settle, but swing, and their mean is given. Such swings need the model's uniform layer, and may not be real. In rev-vdW-DF2 at 150 and 200 to 400 °C a dose converts or removes nearly all of the main solid in the one layer within reach, so with a deeper reach it might go on.", "rev-vdW-DF2": {"outcomes": {"50 °C": "no growth of NiAl, with solid AlCl3 favoured", "75 to 125 °C": "self-limited growth, off the film's composition, with solid C favoured", "150 °C": "self-limited growth, off the film's composition, with solid C favoured; a dose converts or removes nearly all of the main solid within reach, so the amounts may depend on that assumed depth", "175 °C": "self-limited growth, with solid C favoured", "200 °C": "self-limited growth, with solid C favoured; a dose converts or removes nearly all of the main solid within reach, so the amounts may depend on that assumed depth", "225 to 250 °C": "self-limited growth, off the film's composition, with solid C favoured; a dose converts or removes nearly all of the main solid within reach, so the amounts may depend on that assumed depth", "275 °C": "growth, off the film's composition, with solid C favoured; a dose converts or removes nearly all of the main solid within reach, so the amounts may depend on that assumed depth; the deposit rises steeply with a longer dose of Al(N(CH3)2)3, to several layers", "300 to 350 °C": "the cycles deposit an excess of the co-reactant's metal, off the film's composition; a dose converts or removes nearly all of the main solid within reach, so the amounts may depend on that assumed depth; the co-reactant by itself, from the clean face, goes on depositing its own metal", "375 to 650 °C": "unlimited growth, off the film's composition; a dose converts or removes nearly all of the main solid within reach, so the amounts may depend on that assumed depth; the co-reactant by itself, from the clean face, goes on depositing its own metal"}, "°C": [100, 150, 200, 250, 300, 350, 400], "Ni in a cycle": [3.9, 5.7, 6.0, 19, 26, 29, 32], "Al in a cycle": [0.7, 2.6, 7.7, 32, 76, 240, 1200], "Ni from the precursor alone": [0, 0, 0.011, 0, 0.043, 0.23, 1.2], "atoms from Al(N(CH3)2)3 alone, in one dose after a long exposure of the clean face": [0, 0.0099, 0.038, 1.2, 18, 180, 1100], "atoms a nm² in a cycle with longer doses of Al(N(CH3)2)3": {"250 °C": {"times as long": [1, 10, 100], "Ni": [19, 21, 25], "Al": [32, 55, 170]}, "275 °C": {"times as long": [1, 10, 100], "Ni": [24, 27, 30], "Al": [47, 110, 570]}}, "earlier_cycles_that_did_grow_where_the_last_doesn't,_if_ten_or_more": {"50 °C": 53}, "at_50_°C_where_the_cycles_give_no_growth": {"left_on_each_nm2": {"Cl*": 7.4, "CH3N*": 1.1, "Al(N(CH3)2)3Cl*": 0.88, "Al(N(CH3)2)2Cl*": 0.8}, "most_limiting_step": "Al(N(CH3)2)2Cl* → Al(N(CH3)2)2Cl(g), in the dose and purge of Al(N(CH3)2)3. Its barrier on the bare face is 2.66 eV. Made ten times faster both ways, it raises the growth a few cycles later from 0.074 to 0.18, the most of 10 tried that pile up no residue. Over the last 20 of 200 more cycles the mean growth is 0.18 with that haste, and 0.075 without."}}, "r²SCAN+rVV10": {"outcomes": {"50 °C": "no growth of NiAl, with solid AlN favoured", "75 to 100 °C": "self-limited growth, off the film's composition, with solid C favoured", "125 to 225 °C": "self-limited growth, off the film's composition, with solid AlN favoured", "250 to 275 °C": "self-limited growth, with solid AlN favoured; a dose converts or removes nearly all of the main solid within reach, so the amounts may depend on that assumed depth", "300 to 325 °C": "self-limited growth; a dose converts or removes nearly all of the main solid within reach, so the amounts may depend on that assumed depth", "350 to 375 °C": "self-limited growth, off the film's composition; a dose converts or removes nearly all of the main solid within reach, so the amounts may depend on that assumed depth", "400 to 650 °C": "self-limited growth; a dose converts or removes nearly all of the main solid within reach, so the amounts may depend on that assumed depth"}, "°C": [100, 150, 200, 250, 300, 350, 400], "Ni in a cycle": [3.3, 2.5, 2.3, 4.7, 8.2, 19, 18], "Al in a cycle": [0, 0.05, 0.35, 3.9, 8.3, 28, 24], "Ni from the precursor alone": [0, 0, 0.022, 0, 0, 0.0058, 0], "where_the_layer_swings_from_cycle_to_cycle_so_that_the_last_ones'_mean_is_given": "125, 175 to 200 and 625 to 650 °C", "at_50_°C_where_the_cycles_give_no_growth": {"left_on_each_nm2": {"Cl*": 8.5, "Al(N(CH3)2)2Cl*": 2.0, "H*": 1.1}, "most_limiting_step": "N(CH3)2* + H* → HN(CH3)2*, in the dose and purge of H2. Its barrier on the bare face is 0.75 eV. Made ten times faster both ways, it raises the growth a few cycles later from 0.016 to 0.57, the most of 11 tried that pile up no residue. Over the last 20 of 200 more cycles the mean growth is 0.56 with that haste, and 0.016 without."}}, "optB88-vdW": {"outcomes": {"50 °C": "no growth of NiAl, with solid AlCl3 favoured", "75 to 125 °C": "self-limited growth, off the film's composition, with solid C favoured", "150 °C": "self-limited growth, off the film's composition, with solid C favoured; a dose converts or removes nearly all of the main solid within reach, so the amounts may depend on that assumed depth", "175 to 200 °C": "self-limited growth, with solid C favoured; a dose converts or removes nearly all of the main solid within reach, so the amounts may depend on that assumed depth", "225 to 300 °C": "self-limited growth, off the film's composition, with solid C favoured; a dose converts or removes nearly all of the main solid within reach, so the amounts may depend on that assumed depth", "325 to 375 °C": "the cycles deposit an excess of the co-reactant's metal, off the film's composition; a dose converts or removes nearly all of the main solid within reach, so the amounts may depend on that assumed depth; the co-reactant by itself, from the clean face, goes on depositing its own metal", "400 to 650 °C": "unlimited growth, off the film's composition; a dose converts or removes nearly all of the main solid within reach, so the amounts may depend on that assumed depth; the co-reactant by itself, from the clean face, goes on depositing its own metal"}, "°C": [100, 150, 200, 250, 300, 350, 400], "Ni in a cycle": [1.2, 4.5, 5.8, 21, 25, 27, 31], "Al in a cycle": [0, 2.0, 8.0, 32, 52, 110, 380], "Ni from the precursor alone": [0, 0.0053, 0, 0, 0.027, 0.13, 0.62], "atoms from Al(N(CH3)2)3 alone, in one dose after a long exposure of the clean face": [0.015, 0, 0.028, 0.14, 2.8, 35, 300], "atoms a nm² in a cycle with longer doses of Al(N(CH3)2)3": {"300 °C": {"times as long": [1, 10, 100], "Ni": [25, 28, 31], "Al": [52, 100, 350]}}, "where_the_layer_swings_from_cycle_to_cycle_so_that_the_last_ones'_mean_is_given": "100 °C", "at_50_°C_where_the_cycles_give_no_growth": {"left_on_each_nm2": {"Cl*": 8.7, "Al(N(CH3)2)2Cl*": 0.2, "CH3N*": 0.11}, "most_limiting_step": "Cl* + H* → HCl*, in the dose and purge of H2. Its barrier on the bare face is 1.26 eV. Made ten times faster both ways, it raises the growth a few cycles later from 0.023 to 0.053, the most of 16 tried that pile up no residue. Over the last 20 of 200 more cycles the mean growth is 0.071 with that haste, and 0.023 without."}}, "RPBE": {"outcomes": {"50 to 375 °C": "self-limited growth, off the film's composition", "400 to 425 °C": "self-limited growth, off the film's composition; a dose converts or removes nearly all of the main solid within reach, so the amounts may depend on that assumed depth", "450 to 475 °C": "self-limited growth; a dose converts or removes nearly all of the main solid within reach, so the amounts may depend on that assumed depth", "500 to 575 °C": "growth; a dose converts or removes nearly all of the main solid within reach, so the amounts may depend on that assumed depth; the deposit rises steeply with a longer dose of Al(N(CH3)2)3, to several layers", "600 to 650 °C": "growth; a dose converts or removes nearly all of the main solid within reach, so the amounts may depend on that assumed depth; the co-reactant by itself, from the clean face, goes on depositing its own metal"}, "°C": [100, 150, 200, 250, 300, 350, 400], "Ni in a cycle": [4.3, 4.3, 4.3, 4.5, 4.1, 2.2], "Al in a cycle": [0, 0, 0, 0, 0.058, 0.62, 1.3], "Ni from the precursor alone": [0, 0, 0.021, 0, -0.0073, 0, 0], "where_the_layer_swings_from_cycle_to_cycle_so_that_the_last_ones'_mean_is_given": "600 to 650 °C"}, "rev-vdW-DF2, if every adsorbate crowds every other": {"50 °C": "no growth of NiAl, with solid AlCl3 favoured", "75 to 275 °C": "no growth of NiAl", "300 to 350 °C": "self-limited growth, off the film's composition", "375 to 450 °C": "self-limited growth, off the film's composition; a dose converts or removes nearly all of the main solid within reach, so the amounts may depend on that assumed depth", "475 to 650 °C": "unlimited growth, off the film's composition; a dose converts or removes nearly all of the main solid within reach, so the amounts may depend on that assumed depth"}, "rev-vdW-DF2, if a metal atom can join or leave the film with one halogen, as at a kink": {"50 °C": "self-limited growth, off the film's composition, with solid AlCl3 favoured", "75 to 150 °C": "self-limited growth, off the film's composition, with solid C favoured", "175 °C": "self-limited growth, with solid C favoured", "200 °C": "self-limited growth, with solid C favoured; a dose converts or removes nearly all of the main solid within reach, so the amounts may depend on that assumed depth", "225 to 250 °C": "self-limited growth, off the film's composition, with solid C favoured; a dose converts or removes nearly all of the main solid within reach, so the amounts may depend on that assumed depth", "275 °C": "growth, off the film's composition, with solid C favoured; a dose converts or removes nearly all of the main solid within reach, so the amounts may depend on that assumed depth; the deposit rises steeply with a longer dose of Al(N(CH3)2)3, to several layers", "300 to 325 °C": "the cycles deposit an excess of the co-reactant's metal, off the film's composition; a dose converts or removes nearly all of the main solid within reach, so the amounts may depend on that assumed depth; the co-reactant by itself, from the clean face, goes on depositing its own metal", "350 to 650 °C": "unlimited growth, off the film's composition; a dose converts or removes nearly all of the main solid within reach, so the amounts may depend on that assumed depth; the co-reactant by itself, from the clean face, goes on depositing its own metal"}}, "one_simulated_cycle": {"about": "Cycle 30 of rev-vdW-DF2's simulation at 175 °C, on each nm². Only the largest amounts are given.", "doses": [{"dose": "NiCl2", "gases_given_off_less_taken_up": {"[NiCl2]2(g)": -1.9, "C2H2(g)": 0.95, "NiCl2(g)": -0.56, "HCl(g)": 0.32, "AlCl3(g)": 0.26, "H2(g)": 0.017, "HCN(g)": 0.012}, "left_after_its_purge": {"Cl*": 5.5, "C2*": 2.3, "AlCl3*": 0.4, "Al(N(CH3)2)2Cl*": 0.38, "Al(N(CH3)2)Cl2*": 0.34}, "change_in_solids": {"NiAl(s)": -6.4, "Ni5Al3(s)": 2.3, "Ni3Al4(s)": -0.15, "Ni2Al3(s)": -0.13}}, {"dose": "Al(N(CH3)2)3", "gases_given_off_less_taken_up": {"CH3NCH2(g)": 12, "H2(g)": 12, "[Al(N(CH3)2)3]2(g)": -4.4, "HN(CH3)2(g)": 3.4, "HCN(g)": 3.3, "Al(N(CH3)2)3(g)": -1.8}, "left_after_its_purge": {"C2*": 3.3, "Al(N(CH3)2)*": 3.2, "Al(N(CH3)2)2*": 0.55, "C2H2*": 0.41, "CHC*": 0.26, "CN*": 0.086}, "change_in_solids": {"NiAl(s)": 5.4, "Ni5Al3(s)": -1.1}}, {"dose": "H2", "gases_given_off_less_taken_up": {"H2(g)": -2.4, "HN(CH3)2(g)": 2.0, "C2H4(g)": 0.78, "CH3NCH2(g)": 0.7, "HCN(g)": 0.53, "CH4(g)": 0.27, "C2H6(g)": 0.078}, "left_after_its_purge": {"C2*": 1.8, "C2H2*": 0.92, "CHC*": 0.4, "Al(N(CH3)2)2*": 0.38, "Al(N(CH3)2)*": 0.34, "Al*": 0.2}, "change_in_solids": {"NiAl(s)": 4.9, "Ni5Al3(s)": -1.2, "Ni3Al4(s)": 0.23, "Ni2Al3(s)": 0.21}}]}, "simulated_window_up_to_400_°C": {"rev-vdW-DF2": "none", "r²SCAN+rVV10": "300 to 325 and 400 °C", "optB88-vdW": "none", "RPBE": "none", "agreement": "The functionals disagree on whether there is one.", "rev-vdW-DF2, if every adsorbate crowds every other": "none", "rev-vdW-DF2, if a metal atom can join or leave the film with one halogen, as at a kink": "none", "self-limited growth, without the window's other conditions": {"rev-vdW-DF2": "75 to 250 °C", "r²SCAN+rVV10": "75 to 400 °C", "optB88-vdW": "75 to 300 °C", "RPBE": "50 to 400 °C"}}}